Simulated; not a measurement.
{"formula": "LaAl2", "space_group": "Fd-3m", "property": "Bader charges", "method": {"name": "r²SCAN, with Bader's analysis of the density", "program": "our DFT code", "known_error": "In our tests on over 100 crystals, our DFT code's and VASP's mean charges of an element differed by 0.01 e in the median, and by about 0.3 e at most, in perchlorates, where our DFT code's match a calculation with all the electrons."}, "notes": ["A Bader charge is not an oxidation state: in a salt it's usually smaller, and in an alloy it also counts how the atoms share the space.", "Our own script averages the atoms' charges, and gives any maximum of the density on a bond between two like atoms of a non-metal or metalloid to those atoms.", "Electrons between the atoms, as in an electride, count as an atom's unless the density has a maximum there."], "caution": "The crystal's structure or ground state is in some doubt; see the notes after the results.", "structure": {"origin_choice": 2, "cell": {"a": 8.134}, "sites": [["La", "8a", 0.125, 0.125, 0.125], ["Al", "16d", 0.5, 0.5, 0.5]], "relaxed_in": "r²SCAN", "starting_structure": "a calculated one from the Materials Project"}, "values": {"mean_charges_e": {"La": 1.1, "Al": -0.55}, "mean_basin_volumes_Å3": {"La": 23.6, "Al": 21.8}}, "ground_state": {"method": "r²SCAN", "program": "our DFT code", "energy_above_hull_meV_per_atom": 0, "magnetic_order": "none"}, "notes_on_the_results": {"notes": ["The remaining notes are on the crystal's structure and ground state.", "Only estimates put some other structures of this formula higher, so one may still be lower. They rest partly on a stored DFT result in VASP's r²SCAN, shifted by a fit to the scale of our DFT code's r²SCAN, and partly on a structure that a learned potential relaxed, and DFT didn't."]}, "run_times": {"this_property": ["Our DFT code, r²SCAN single point with Bader charges (6 atoms, 9×9×9 k-mesh): 5 s on 4 vCPUs (AMD EPYC)."]}}